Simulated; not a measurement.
{"formula": "K2PbBeBr6", "space_group": "R3", "property": "spin–orbit splittings at the band edges", "method": {"name": "r²SCAN with spin–orbit coupling", "program": "dft", "known_error": "In our tests on 11 semiconductors with no atom heavier than tellurium, r²SCAN's split-off energies were typically 5% under the measured ones (in Carrier and Wei, arXiv:cond-mat/0403409), while its gaps are usually too narrow, and its spin splittings have had only one test against measurement (Sakano et al., arXiv:1205.3005)."}, "notes": ["The bands, and so the gap, were made self-consistent with spin–orbit coupling, with no atom moved.", "Coordinates of k are in the reciprocal axes of the conventional cell.", "The remaining notes are on the crystal's structure and ground state.", "Without spin–orbit coupling, the gap in r²SCAN+rVV10 of a halide of Tl or Pb is typically about 10% too narrow.", "With spin–orbit coupling a gap in r²SCAN+rVV10 is usually too narrow, so it needn't be nearer the real one than the gap without."], "values": {"r²SCAN_gap_without_the_coupling_eV": 4.2, "r²SCAN_gap_with_the_coupling_eV": 3.7, "valence_top_at": "near k = (0.08, 0.33, 1.25)", "conduction_bottom_at": "near k = (0.42, 0, 0.42)", "valence_spin_splitting_meV": 30, "valence_spin_splitting_coefficient_α_eV_Å": 0.13, "conduction_spin_splitting_meV": 24, "conduction_spin_splitting_coefficient_α_eV_Å": 0.19}, "structure": {"cell": {"a": 7.612, "c": 21.3}, "sites": [["K", "3a", 0, 0, 0], ["K", "3a", 0, 0, 0.4934], ["Pb", "3a", 0, 0, 0.7053], ["Be", "3a", 0, 0, 0.2623], ["Br", "9b", -0.0055, 0.6079, 0.439], ["Br", "9b", 0.0389, 0.2917, 0.2654]], "relaxed_in": "r²SCAN+rVV10", "starting_structure": "a calculated one from the Alexandria database"}, "ground_state": {"method": "r²SCAN+rVV10", "program": "dft", "energy_above_hull_meV_per_atom": 104, "magnetic_order": "none"}, "notes_on_the_results": {"notes": ["Without the coupling, the conduction edge at the zone-boundary point k = (0, 0, 1.5) has three levels within 877 meV. With it, the second pair of levels there lies 1.09 eV higher than the first, and the third 1.53 eV higher. The closest fit to one threefold level has a split-off energy of 1.04 eV. That doesn't count as a value, since levels so far apart may be unrelated, and fit by chance.", "Without the coupling, the valence edge isn't a threefold level that lies clear of the other bands, so it gets no split-off energy.", "Spins at the valence edge: the band's two branches lie 30 meV apart. The edge lies 0.156 Å⁻¹ from the zone-boundary point k = (0, 0.5, 1), where time reversal makes them meet, and 9.7 meV higher than the band there. Near that point they part by 2αk, with a linear coefficient α of 0.13 eV Å roughly along [1 3 0], 0.07 roughly along [3 1 0], and next to nothing at right angles to both. The spins mix Rashba's pattern with Dresselhaus's. Their component along any one axis makes up at most 76% of their squared length, with each direction of k weighted by its splitting squared. The points that are equivalent to it, or nearly, have other axes, and over them all the share is 42%. Rashba's pattern makes up 25% of the spins' squared length, with the same weights.", "Spins at the conduction edge: the band's two branches lie 24 meV apart. The edge lies 0.083 Å⁻¹ from the zone-boundary point k = (0.5, 0, 0.5), where time reversal makes them meet, and 5.4 meV lower than the band there. Near that point they part by 2αk, with a linear coefficient α of 0.19 eV Å roughly along [1 0 0], 0.10 roughly along [1 3 −1], and 0.06 at right angles to both. The spins mix Rashba's pattern with Dresselhaus's. Their component along any one axis makes up at most 82% of their squared length, with each direction of k weighted by its splitting squared. The points that are equivalent to it, or nearly, have other axes, and over them all the share is 41%. Rashba's pattern makes up 35% of the spins' squared length, with the same weights."]}, "run_times": {"this_property": ["r²SCAN single point, 2 runs (10 atoms): 4 s (3×3×3 k-mesh) and 8 s (5×5×5 k-mesh) on 4 vCPUs (AMD EPYC).", "r²SCAN single point with band energies, 2 runs (10 atoms, 3×3×3 k-mesh): 12 s (bands at 52 k-points) and 12 s (bands at 47 k-points) on 4 vCPUs (AMD EPYC).", "r²SCAN+SOC single point with band energies (10 atoms, 3×3×3 k-mesh, with a search for the band edges over many further k-points): 14 s on 16 vCPUs (AMD EPYC).", "Together these used 6.1 vCPU-minutes."]}}